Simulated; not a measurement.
{"formula": "UN", "space_group": "R-3m", "property": "phonon-limited electrical resistivity", "method": {"name": "An attempt at harmonic phonons and their coupling to each spin's electrons by linear response in PBEsol, without spin–orbit coupling, and then at the Boltzmann equation with the spins held as they came out, whose result our own script scales to the converged plasma energies", "program": "dft", "known_error": "It leaves out magnons and disorder of the spins, and in our tests it gave 0.24 to 0.79 times the measured resistivities of seven magnets that are ordered at 300 K, and Fe's current a polarisation of 21%, against 77% measured in a film (arXiv:2412.20531), but no crystal in those tests has f electrons among its bands. Those runs had passed the checks that this one failed."}, "notes": ["Magnons and disorder of the spins are left out. They add to the resistivity and mix the two spins' currents, the more so the nearer the ordering temperature is, which isn't calculated here. PBEsol treats the f electrons of U as ordinary band electrons, which is wrong where they are nearly localised. Spin–orbit coupling, which mixes the spins, is left out too, and may matter with U.", "These numbers are for spins that are held in order, which can itself make directions differ. If the real crystal orders only below 300 K, or not at all, then at 300 K its current isn't polarised, and any disordered moments may scatter more than the phonons do.", "It's in PBEsol since the DFT code's linear response in r²SCAN doesn't take magnets.", "The remaining notes are on the crystal's structure and ground state.", "DFT can miss strong correlation in the 5f bands of uranium, so the real states at the Fermi level may be quite different.", "r²SCAN can give a metal moments that are too large, or that the real one lacks, and can choose the wrong order."], "caution": "Some of these results are doubtful; see the notes after them.", "structure": {"cell": {"a": 3.412, "c": 8.805}, "sites": [["U", "3a", 0, 0, 0], ["N", "3b", 0, 0, 0.5]], "relaxed_in": "r²SCAN", "starting_structure": "a measured one from the Crystallography Open Database"}, "values": {"resistivity_300K_microohm_cm": null}, "measured": ["The measured Néel temperature is about 53 K (quoted by Lawrence Bright et al., arXiv:1907.11685, 2019)."], "ground_state": {"method": "r²SCAN", "program": "dft", "energy_above_hull_meV_per_atom": 0, "magnetic_order": "antiferromagnetic"}, "notes_on_the_results": {"notes": ["No value is given. PBEsol loses or turns 53% of its moments, so the response would be of another state than the ground state's.", "The run's numbers follow all the same. They may be far off.", "The DFT code relaxed the crystal again in PBEsol, starting from the ground state's magnetic order, where its volume is 5.9% smaller and its cell's proportions change by 4%. The moments within its atoms' spheres are 53% smaller than the ground state's. Linear response gave its harmonic phonons and their coupling to each spin's electrons, on a mesh that stands for a supercell 11 Å wide.", "With the spins held as they came out, the Boltzmann equation gives a perfect crystal 38.3 μΩ cm from phonons at 300 K, as the inverse of its mean conductivity. It is 38.0 in the plane of a and b, and 38.9 along c. The mean free path, weighted by the current, is 3.54 nm.", "Carriers, in PBEsol: those of each spin have a plasma energy of 1.80 eV and 1.43 states per eV per atom, with λ = 0.24 and λ_tr = 0.24. λ_tr counts each collision by how much it turns the current.", "The two spins conduct alike along every direction, so the current isn't polarised.", "By Drude's formula, the resistivity is scaled from the plasma energies on the Fermi surface's mesh to the converged ones. On half as many points along each axis of that mesh, it differs by up to 2%. For any spin that carries much of the current, the full mesh's density of states is within 3% of the converged one. The phonons' own mesh wasn't refined. The phonons were calculated directly at none of the wavevectors that would double the magnetic cell, so an instability there could be missed.", "The remaining notes are on the crystal's structure and ground state.", "The crystal's relaxation began in space group Fm-3m with 2 atoms in the primitive cell, and didn't keep that symmetry.", "A partly filled 5f shell has several states in r²SCAN, and a calculation can end in one that is up to 0.1 eV per atom above the lowest, with another gap and another ranking of the magnetic orders. In our tests, r²SCAN's volumes for metals with moments on uranium ran from 4% too small to 7% too large. An order of the 5f electrons can distort a crystal far more here than it really does: in our tests it strained a cubic one by 3.5%. In our tests against measurement, r²SCAN bound U₂N₃ too strongly, by 0.12 to 0.15 eV per atom, though it had UN's formation energy right.", "The ground state's moments on uranium are the spins alone, without the orbital moments that spin–orbit coupling brings. The real moments on uranium, and their order, may be quite different, and in many such metals they vanish.", "Against the structure on which the magnetic orders were first compared, the lowest one's relaxation strains the crystal by up to 4.0%.", "Spin–orbit coupling takes the ground state's density of states at the Fermi level from 0.60 to 0.73 per eV per atom."]}, "run_times": {"this_property": ["PBEsol single point (4 atoms, 196 k-points, spin-polarised): 6 s on 4 vCPUs (Intel Xeon).", "PBEsol relaxation (4 atoms, 784 k-points, spin-polarised, 8 steps): 90 s on 4 vCPUs (AMD EPYC).", "PBEsol relaxation (4 atoms, 4,000 k-points, spin-polarised, 4 steps): 43 s on 16 vCPUs (Intel Xeon).", "PBEsol DFPT electron–phonon coupling with its ground state and Boltzmann resistivity (4 atoms, 675 k-points, 25-point q-mesh, 12,800-point fine k- and q-mesh, spin-polarised): 15 min on 60 vCPUs (AMD EPYC).", "Together these used 16 vCPU-hours."]}}